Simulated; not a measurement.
{"formula": "Ag2HgI4", "space_group": "P-42m", "property": "point defect", "of": {"defect": "interstitial H"}, "method": {"name": "r²SCAN+rVV10 supercell at one k-point, searched from several starting structures in PBEsol, corrected for its size, and set against HSE06's band edges", "program": "VASP 6.6.1, with our DFT code for the band edges and the permittivity, and pydefect 0.10.1 for the correction"}, "notes": ["Charges from +1 to −3 were calculated, in a supercell of 56 atoms whose images lie 12.7 Å apart. There, at one mean-value k-point, away from Γ, VASP relaxed 17 defect structures with PBEsol, and then, with r²SCAN+rVV10, the best at each charge that the defect held. A relaxation stops, often at its first step in the second functional, once it is predicted to gain under 4 meV more in the first or 8 meV in the second, and that gain is counted. One that runs out of steps may have up to 50 meV left. The size correction (after Kumagai and Oba) uses a static permittivity of 8.7 to 9.2 by axis.", "Only its likeliest places were calculated, so a lower one may have been missed. Only the nearest neighbours are listed, so longer bonds may be left out.", "The remaining notes are on the crystal's structure and ground state.", "r²SCAN+rVV10 puts Cu's and Ag's filled d levels too high, so such a compound's gap is typically 1 to 2 eV too narrow, and can close.", "With spin–orbit coupling a gap in r²SCAN+rVV10 is usually too narrow, so it needn't be nearer the real one than the gap without."], "caution": "Some of these results are doubtful; see the notes after them.", "structure": {"cell": {"a": 6.369, "c": 6.322}, "sites": [["Ag", "2e", 0.5, 0, 0], ["Hg", "1b", 0.5, 0.5, 0.5], ["I", "4n", 0.2319, 0.2319, 0.2668]], "relaxed_in": "r²SCAN+rVV10", "starting_structure": "a calculated one from the Materials Project"}, "values": {"stable_charges": null, "transition_levels": null, "formation_energy_with_fermi_level_at_valence_band_top_eV": null, "formation_energy_with_fermi_level_in_mid_gap_eV": null}, "ground_state": {"method": "r²SCAN+rVV10", "program": "our DFT code", "energy_above_hull_meV_per_atom": 9, "magnetic_order": "none"}, "notes_on_the_results": {"notes": ["The band edges are HSE06's, by our DFT code, 2.0 eV apart. Aligned by the mean electrostatic potential, HSE06's valence-band top lies 0.41 eV below r²SCAN+rVV10's, and its conduction-band bottom 0.28 eV above r²SCAN+rVV10's, whose gap is 1.34 eV with the supercell's settings. These values leave out spin–orbit coupling, which narrows the ground state's gap by 0.22 eV. Unless it is said below, a deep level stays put while those edges move, so its depth changes by that edge's shift.", "The defect's levels aren't settled, since at a charge of −3 the whole cell rearranged. Started from the same rearrangement, the perfect supercell gains nothing that matters in PBEsol, so the rearrangement is the defect's own, and reaches too far for this cell.", "The study goes on without counting those runs of the defect, so none of the numbers below is settled. That leaves no calculated state at a charge of −3, though one there may be stable. It may lie far lower, so any formation energy below may be far too high, and any charge beyond those that were calculated is a guess. As the Fermi level rises through the gap, the defect's charge goes from +1 to −1. (+1/−1) lies 1.25 eV above the valence-band top and 0.78 eV below the conduction-band bottom. It takes more than one electron at once (negative U), and there the charge 0 lies 0.23 eV higher with its electron self-trapped (and its self-interaction taken out). A missing state could only deepen the donor level.", "At a charge of +1, it has 1 I at 1.70 Å. At a charge of −1, it has 1 Hg at 1.68 Å and 1 Ag at 2.03 Å, and one I atom has moved 0.8 Å away from it.", "Formation energy, not settled: 1.72 eV with the Fermi level in mid-gap (0.71 eV at the valence-band top and 1.18 eV at the conduction-band bottom), under the conditions of growth that favour the defect most, with a chemical potential, counted from the element at 0 K, of −0.71 eV for H, in equilibrium with H₂ gas at 1000 K and 1 bar. Steam and other gaseous compounds are counted only as solids at 0 K, so in a crystal that hydrogen reduces easily the true energy is higher. From H₂ gas at 1000 K and 1 bar, whatever else that would form, H⁺ costs 0.71 eV with the Fermi level at the valence-band top.", "At a charge of 0 the defect can capture a hole from the valence-band top, which frees 1.48 eV. Its luminescence isn't settled, since its levels aren't, so these numbers are only for information. The atoms then move, by 17.9 amu^½ Å in mass-weighted distance, and give 0.59 eV to phonons, so the emission peaks at 0.89 eV. Of that relaxation, 0.09 eV is the correction for the cell's size, mostly for the ions' polarisation beyond it. The motion and its forces are only those within the cell. By the forces that set off that motion, the phonons' mean energy is 10 meV, and so the Huang–Rhys factor is 60. That makes the band 0.18 eV wide at half its height in the cold, and 0.41 eV at 300 K. The two states' parabolas cross 0.33 eV up, which is the classical barrier to capture without light. Any error in HSE06's gap passes into these energies. This capture is at the level (+1/0), 1.48 eV above the valence-band top and 0.55 eV below the conduction-band bottom. That isn't among the levels above, since the state at a charge of 0 misses being stable by 0.23 eV where it comes nearest. In that state the electron traps itself. 32% of its orbital is on one Hg, with 39% in all on three I nearby. The Hg's 4 bonds to I, of 2.74 to 3.35 Å, lengthen by between 0.29 and 0.70 Å. The Hg moves 0.98 Å relative to those neighbours.", "At a charge of −3 at least one starting structure didn't settle, or rearranged the whole cell, and is left out.", "These further numbers aren't settled. A state at a charge of −3 isn't counted, since the whole cell rearranged. If it is counted, then by r²SCAN+rVV10's own states, at +1, 0, −1, −2 and −3, without the trapped one, the uncounted state at a charge of −3 misses being stable by 0.13 eV.", "Another form of this crystal is 4 meV per atom lower, so this one may be unstable to a distortion that this supercell can't hold."], "on_the_method": {"known_error": "This sort of defect wasn't checked systematically, but donors' levels deeper than 0.1 eV were 0.4 eV from measured ones on average, and anion vacancies' 0.6 eV; formation energies were 0.5 eV off for Schottky and Frenkel pairs, nearly all in halides, and a like calculation of neutral oxygen vacancies was 0.8 eV off."}}, "run_times": {"this_property": ["Our DFT code, r²SCAN single point, 2 runs (7 atoms): 8 s (36 k-points) and 16 s (150 k-points) on 4 vCPUs (AMD EPYC).", "Our DFT code, r²SCAN single point with band energies, 2 runs (7 atoms, 36 k-points): 8 s (bands at 3 k-points) and 19 s (bands at 46 k-points) on 4 vCPUs (AMD EPYC).", "Our DFT code, HSE06 single point with band energies (7 atoms, 54 k-points, bands at 2 k-points): 78 s on 16 vCPUs (Intel Xeon).", "Our DFT code, r²SCAN single point with band energies (7 atoms, 5×5×5 k-mesh, bands at 4 k-points): 14 s on 4 vCPUs (Intel Xeon).", "Our DFT code, r²SCAN DFPT Γ-point phonons, permittivity and Born charges with their ground state (7 atoms, 5×5×5 k-mesh, further k-points of its own for the field's response): 60 s on 16 vCPUs (Intel Xeon).", "pydefect, finite-size charge corrections, 27 runs: 2 to 3 s each on 4 vCPUs, summing to 60 s.", "Its runs, timed or not, include those on the perfect crystal, and any on an element, but not those behind its hull of competing phases."]}}